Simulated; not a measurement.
{"formula": "LaV2O6(IO3)", "space_group": "Pbcm", "property": "point defect", "of": {"defect": "Ni on V's site", "site": ["V", "4c", 0.4726, 0.25, 0]}, "method": {"name": "r²SCAN supercell at one k-point, searched from several starting structures in PBEsol, relaxed in VASP, given its energies by single points in our DFT code, corrected for its size, and set against HSE06's band edges", "program": "VASP 6.6.1 for the supercells' structures, with our DFT code for their energies, our DFT code for the band edges and the permittivity, our DFT code for the search for higher spins, and pydefect 0.10.1 for the correction", "known_error": "Twenty-nine levels of Ti to Cu, nearly all in tetrahedral semiconductors, were 0.2 eV from measured ones on average, but both in gaps of over 3.5 eV were 0.8 too high; formation energies were 0.5 eV off for Schottky and Frenkel pairs, nearly all in halides, and a like calculation of neutral oxygen vacancies was 0.8 eV off. All those tests but the oxygen vacancies' had VASP's energies for the supercells, and not our DFT code's. For those energies the cells weren't relaxed again in our DFT code, which would usually change the energies only slightly."}, "notes": ["The remaining notes are on the crystal's structure and ground state.", "In our tests on thirteen oxides of pentavalent V, the gap in r²SCAN was from 13% narrower than the measured one to 30% wider, and more often wider."], "structure": {"cell": {"a": 7.105, "b": 14.63, "c": 7.285}, "sites": [["La", "4d", 0.1521, 0.0485, 0.25], ["V", "4c", 0.4726, 0.25, 0], ["V", "4d", 0.1789, 0.7711, 0.25], ["I", "4d", 0.2961, 0.4421, 0.25], ["O", "4c", 0.7442, 0.25, 0], ["O", "4d", 0.0095, 0.6951, 0.25], ["O", "4d", 0.0833, 0.8735, 0.25], ["O", "4d", 0.4619, 0.7768, 0.25], ["O", "4d", 0.4773, 0.9953, 0.25], ["O", "8e", 0.1761, 0.5082, 0.0718], ["O", "8e", 0.3404, 0.1591, 0.0416]], "relaxed_in": "r²SCAN", "starting_structure": "a measured one from the Crystallography Open Database"}, "values": {"host_band_gap_eV": 3.95, "stable_charges": null, "transition_levels": [{"charges": "+2/+1", "above_valence_band_eV": null, "below_conduction_band_eV": null}, {"charges": "+1/0", "above_valence_band_eV": 1.85, "below_conduction_band_eV": 2.1}, {"charges": "0/-1", "above_valence_band_eV": null, "below_conduction_band_eV": null}, {"charges": "-1/-2", "above_valence_band_eV": null, "below_conduction_band_eV": null}, {"charges": "-2/-3", "above_valence_band_eV": 3.12, "below_conduction_band_eV": 0.83}], "formation_energy_with_fermi_level_at_valence_band_top_eV": {"+2": null, "+1": 0.65, "0": 2.51, "-1": 4.4, "-2": 6.33, "-3": 9.45}, "formation_energy_with_fermi_level_in_mid_gap_eV": 2.37, "growth_for_these_energies": {"chemical_potentials_from_elements_at_0_K_eV": {"Ni": -2.85, "V": -8.67}, "in_equilibrium_with": ["solid LaVO₄ from the Materials Project", "solid V₂O₅ from our own calculations", "solid NiV₂O₆ from the Materials Project"]}, "unpaired_electrons": {"+2": null, "+1": 2, "0": 1, "-1": null, "-2": 3, "-3": 2}}, "ground_state": {"method": "r²SCAN", "program": "our DFT code", "energy_above_hull_meV_per_atom": 0, "magnetic_order": "none"}, "notes_on_the_results": {"notes": ["Charges from +3 to −3 were calculated, in a supercell of 104 atoms whose images lie 10.2 Å apart. There, at one mean-value k-point, away from Γ, VASP relaxed 40 defect structures with PBEsol, and then, with r²SCAN, the best at each charge that the defect held. A relaxation stops, often at its first step in the second functional, once it is predicted to gain under 4 meV more in the first or 8 meV in the second, and that gain is counted. One that runs out of steps may have up to 50 meV left. The size correction (after Kumagai and Oba) uses a static permittivity of 12 to 22 by axis. Of two sites it is on the one that is lowest at a charge of −3, by 1.19 eV in PBEsol. Its other charges were started only there, and on another site its levels may differ.", "Aligned by the mean electrostatic potential, HSE06's valence-band top lies 0.61 eV below r²SCAN's, and its conduction-band bottom 0.55 eV above r²SCAN's, whose gap is 2.80 eV with the supercell's settings. These values leave out spin–orbit coupling, which hardly changes the ground state's gap. Unless it is said below, a deep level stays put while those edges move, so its depth changes by that edge's shift.", "The formation energies and levels are from single points in our DFT code with r²SCAN, at the same k-point, on the structures that VASP relaxed: the perfect cell's and the defect's at charges of +3, +2, +1, 0, −1, −2 and −3. The elements' energies are our DFT code's too, as the chemical potentials are. The structures, the spins, the orbitals that decide which states count and the relaxation that follows a capture are VASP's. So are r²SCAN's own gap and band edges above, and the energy by which the perfect crystal traps a carrier, which therefore compares only roughly with the energies here.", "At a charge of −3, with two unpaired electrons and 82% of the atoms' spin on one Ni, it has 5 O at 1.91 to 2.17 Å, where V had 5 O at 1.66 to 1.93 Å. At a charge of −2, with three unpaired electrons and 65% of the atoms' spin on one Ni, it has 5 O at 1.81 to 2.02 Å, where V had 5 O at 1.66 to 1.93 Å. At a charge of −1, with four unpaired electrons and 53% of the atoms' spin on one Ni, it has 5 O at 1.75 to 2.01 Å, where V had 5 O at 1.66 to 1.93 Å. At a charge of 0, with one unpaired electron and 74% of the atoms' spin on one Ni, it has 5 O at 1.79 to 1.97 Å, where V had 5 O at 1.66 to 1.93 Å, and lies 0.4 Å off the site, and one O atom has moved 1.5 Å off its site, and two O have formed a bond of 1.43 Å. At a charge of +1, with two unpaired electrons and 93% of the atoms' spin on one Ni and two O, it has 5 O at 1.76 to 1.96 Å, where V had 5 O at 1.66 to 1.93 Å, and lies 0.4 Å off the site, and 2 O atoms have moved 0.9 Å off their sites, and two O have formed a bond of 1.33 Å.", "By these energies the crystal can't form from I₂ and O₂ at 1000 K and 1 bar (−1.06 eV for I and −1.10 eV for O), so the growth that needs the least of those gases is taken, whether or not it is the best.", "Where a closed shell's last filled and first empty orbitals lay close in energy and were at least partly localised, our DFT code relaxed it in r²SCAN both without spin and as a triplet. For the charge of +1, where they lay 0.67 eV apart, the triplet was then relaxed in VASP too, and there it lies 0.26 eV lower than the closed shell, and so takes its place. No state with opposed spins and no net moment was sought.", "The following capture's numbers are only for information, and aren't settled, since its level isn't. At a charge of −1 the defect can capture an electron from the conduction-band bottom, which frees 2.03 eV. The atoms then move, by 2.5 amu^½ Å in mass-weighted distance, and give 0.66 eV to phonons, so the emission peaks at 1.37 eV. Of that relaxation, 0.31 eV is the correction for the cell's size, mostly for the ions' polarisation beyond it. The motion and its forces are only those within the cell. By the forces that set off that motion, the phonons' mean energy is 64 meV, and so the Huang–Rhys factor is 10. That makes the band 0.49 eV wide at half its height in the cold, and 0.53 eV at 300 K. The two states' parabolas cross 0.70 eV up, which is the classical barrier to capture without light. Any error in HSE06's gap passes into these energies. Stiff modes rule the phonons' mean energy, so the Huang–Rhys factor is a lower bound. This isn't the light of a transition within Ni's own d or f shells, which wasn't calculated. The electron is taken from its band's edge, though by this method it first traps itself in this crystal, by 0.63 eV, which would lower the zero-phonon line by as much. In our tests in GaN, this method's emission peaks were 0.15 to 0.9 eV too low.", "Where Ni has a partly filled d or f shell, its levels are less sure, since r²SCAN misplaces such a shell. The spin isn't settled, since with one unpaired electron the charge of +2 lies only about 0.05 eV higher than with three; and with two unpaired electrons the charge of −1 lies only about 0.15 eV higher than with four.", "This method gives each carrier all of its band edge's move from r²SCAN to HSE06, or none of it, though a carrier may really take a part. Carriers that several atoms near the defect share are given none, which may leave the calculated state too low at a charge of +3, +2 and −1. So the energy at a charge of +3 or +2 turns on that, and isn't settled. That leaves the list of stable charges and the levels (+2/+1), (0/−1) and (−1/−2) unsettled.", "These numbers aren't settled, and are only for information. The charges that came out stable are +2, +1, 0, −1, −2 and −3. With the Fermi level at the valence-band top, the formation energy came out at 0.14 eV at a charge of +3 and −0.04 eV at +2. Counted from the valence-band top, the runs put the level (+2/+1) at 0.70 eV, the level (0/−1) at 1.89 eV and the level (−1/−2) at 1.93 eV.", "With the Fermi level less than 0.80 eV below the conduction-band bottom its energy is below zero, so it would form until it had pushed the Fermi level back.", "By this method, the last hole at a charge of +2 is bound hardly more deeply, if at all, than one that traps itself in the perfect crystal, which gains 0.57 eV with its self-interaction avoided. So it may belong or pass to the host, and that charge may not be stable. The charges 0 and −1 are stable by 0.02 eV at most, which is within this method's error, so they may not all be stable. Its structure at a charge of +2 isn't described here, and may differ by bonds that are broken or made. Only the nearest neighbours are listed, so longer bonds may be left out. In such a compound of V, HSE06's gap may be too wide as well as too narrow, and the levels' depths err with it. The edges' error also passes into the formation energies of charged states, and of those with a shallow or localised carrier."]}, "run_times": {"this_property": ["Our DFT code, r²SCAN single point (52 atoms, 18 k-points): 28 s on 4 vCPUs (AMD EPYC).", "Our DFT code, HSE06 single point with band energies (52 atoms, 18 k-points, bands at 1 k-point): 7.7 min on 32 vCPUs (AMD EPYC).", "Our DFT code, r²SCAN single point with band energies (52 atoms, 24 k-points, bands at 4 k-points): 16 s on 16 vCPUs (AMD EPYC).", "Our DFT code, r²SCAN DFPT Γ-point phonons, permittivity and Born charges with their ground state (52 atoms, 24 k-points, further k-points of its own for the field's response): 6.4 min on 16 vCPUs (AMD EPYC).", "pydefect, finite-size charge corrections, 48 runs: 2 to 4 s each on 4 vCPUs, summing to 2.3 min.", "Our DFT code, r²SCAN relaxation of a supercell's atoms, to compare its spins, 2 runs (104 atoms, 1 k-point, 4 steps): 4.2 min and 16 min (spin-polarised) on 4 vCPUs (Intel Xeon).", "Our DFT code, r²SCAN single point, 8 runs (104 atoms, 1 k-point): from 45 s to 6.1 min (spin-polarised) on 4 vCPUs (Intel Xeon), summing to 32 min.", "Its runs, timed or not, include those on the perfect crystal, and any on an element, but not those behind its hull of competing phases."]}}